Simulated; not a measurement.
{"what": "The passage of one Br atom through monolayer 1H-MoS₂ with O in place of one S of the upper face.", "series": ["Non-metal atoms through monolayer 1H-MoS₂ with O in place of one S of the upper face (the atom changes)", "Br atoms through openings in monolayer 1H-MoS₂ (the opening changes)", "Br atoms through sheets with O in place of one chalcogen of the upper face (the sheet changes)"], "method": "Plane-wave PAW DFT in VASP 6.6.1, with Gaussian smearing of 0.01 eV, and a correction of the energy for the cell's dipole. Structures, and every value that names no other method, are from r²SCAN+rVV10 on Γ alone, at its own lattice constant. Structures, paths and vibrations are on quicker settings (450 eV, coarser grids and softer datasets), and the values under energies are single points at 500 eV. At each minimum and top the next lower total moment was tried too. So was the next higher, if the free guest and the empty sheet have that much, if moments were opposed, or if the gap for turning a spin was under 1.2 eV. Where a low-lying state had two or more unpaired electrons on separate atoms, one start with those opposed was tried as well. The values of HSE06+D3(BJ), rev-vdW-DF2, RPBE+D3(0) are single points at those structures, from r²SCAN+rVV10's lowest spin state and any of another total within 0.4 eV, and not their own minima or saddles. D3 is added by the library dftd3, with no three-body term. Each value under energies includes the change that r²SCAN+rVV10 gave on a shifted 2×2 k-mesh. The periodic cell is neutral, with one guest, and the sheet free-standing, with no substrate or field. Spin is collinear, with no spin–orbit coupling. Energies are static, with no zero-point or thermal terms, except where they say so.", "search": "The learned potential PET-MAD-S 1.6 proposed the structures: it dropped the atom on up to ten spots of each face (or of one, where they're alike) and put it at 16 random places in the sheet, all within 2.4 Å of the defect's middle, and relaxed 14 ways through, of which 3 had their minima relaxed in DFT. The minima and tops given here were then relaxed in r²SCAN+rVV10, with every atom free and the cell fixed, by our own optimiser. A hop's images were roughly relaxed across it, each with a spring to its proposed place, and its saddle was then converged with no spring. A saddle's order was tested only in the guest's own vibrations. The atom was also dropped into the widest channel in r²SCAN+rVV10 itself, and straight over the potential's best landing if that lay within the sheet and no other drop had reached it. The path is the lowest over all those hops, which may be joined through copies by symmetry. Hops that looked far lower than the highest weren't climbed. No path was tried on which the atom stays behind in place of one of the sheet's, or carries one away, so a lower route may exist.", "lab_check": "This kind missed its only measured barrier: r²SCAN+rVV10 gives 4.2 eV for H through flat graphene, four times the 1.0 eV that one lab infers for it (Sun et al., arXiv:1912.09220), perhaps of another process. H's binding to graphene is within 3% of a value inferred from its lifetime on graphite, and Si's bond in graphene's vacancy within 4% of its imaged length. Six of seven observed sites or moments are right. The exception is H on h-BN, which is seen on B in a thin film, and here rests unbonded. Nothing is checked for the chalcogenides, or for a barrier at a defect.", "known_errors": "The search can miss a lower path or minimum. Two random cases that were searched again, harder and from another seed, gave the same within 1 meV, which is too few to say how often. The cell's size is still untested for atoms. The other functionals are at the main one's lattice constant, so part of their spread is strain. In graphene and h-BN, RPBE gains about 0.8 eV for each Å by which the sheet's bonds lengthen in all, which can be most of a low barrier, and rev-vdW-DF2 a third of that. ", "definitions": "A minimum counts if the guest has pulled none of the sheet's atoms from its place and lies within 3.2 Å of the defect's axis, or else only where no other was found. A landing is the lowest such one that an atom dropped from that side relaxed into, which can lie within the sheet, or any lower one on the paths at over 2.1 Å from the middle on that side, if the way from there has the same top. A barrier is the path's top over that landing, so it leaves out the energy to get away again afterwards. The binding energy is the free atom's and the empty sheet's, less that of the deepest minimum that counts, which needn't lie on the path. A height is over the sheet's middle plane, as that lies about the atom.", "empty_sheet": {"cell": "Mo27S53O1", "lattice_constant_A": 3.176, "faces_are_alike": false, "widest_straight_channel_radius_to_the_nuclei_A": 1.78, "cell_moment_muB": 0, "gap_between_the_cells_levels_at_Γ_eV": {"r²SCAN+rVV10": 1.69, "HSE06+D3(BJ)": 2.12}, "about": "It was relaxed from the lowest form that an earlier search, in our DFT code, had found from starts near the plain cut. One whose atoms have hopped to other sites could be lower.", "largest_move_as_the_opening_relaxed_A": 0.17}, "free_atom_moment_muB": {"r²SCAN+rVV10": 1.0, "HSE06+D3(BJ)": 1.0, "rev-vdW-DF2": 1.0, "RPBE+D3(0)": 1.0}, "outcome": "In r²SCAN+rVV10 the top lies 7.9 eV over the free atom, so a landed atom leaves the sheet more easily than it passes, unless leaving has as high a barrier, which wasn't calculated.", "energies": {"barrier_from_above_eV": {"r²SCAN+rVV10": 8.46, "HSE06+D3(BJ)": 7.8, "rev-vdW-DF2": 8.0, "RPBE+D3(0)": 8.61}, "barrier_from_below_eV": {"r²SCAN+rVV10": 8.6, "HSE06+D3(BJ)": 7.95, "rev-vdW-DF2": 8.13, "RPBE+D3(0)": 8.71}, "binding_energy_eV": {"r²SCAN+rVV10": 0.71, "HSE06+D3(BJ)": 0.73, "rev-vdW-DF2": 0.83, "RPBE+D3(0)": 0.72}, "top_over_the_free_atom_eV": {"r²SCAN+rVV10": 7.89, "HSE06+D3(BJ)": 7.22, "rev-vdW-DF2": 7.31, "RPBE+D3(0)": 7.99}, "deepest_minimum_over_half_a_molecule_of_Br₂_eV": {"r²SCAN+rVV10": 0.44, "HSE06+D3(BJ)": 0.42, "rev-vdW-DF2": 0.41, "RPBE+D3(0)": 0.4}, "top_over_half_a_molecule_of_Br₂_eV": {"r²SCAN+rVV10": 9.04, "HSE06+D3(BJ)": 8.37, "rev-vdW-DF2": 8.54, "RPBE+D3(0)": 9.11}, "deepest_minimum_over_an_adatom_on_the_perfect_sheet_eV": {"r²SCAN+rVV10": 0.0, "HSE06+D3(BJ)": 0.01, "rev-vdW-DF2": 0.0, "RPBE+D3(0)": 0.0}, "top_over_an_adatom_on_the_perfect_sheet_eV": {"r²SCAN+rVV10": 8.6, "HSE06+D3(BJ)": 7.95, "rev-vdW-DF2": 8.14, "RPBE+D3(0)": 8.71}}, "agreement": {"barrier_from_above": "The 4 functionals span 0.81 eV (10% of r²SCAN+rVV10's value), and agree on the sign.", "binding_energy": "The 4 functionals span 0.12 eV (17% of r²SCAN+rVV10's value), and agree on the sign.", "top_over_the_free_atom": "The 4 functionals span 0.77 eV (10% of r²SCAN+rVV10's value), and agree on the sign."}, "the_guest's_vibrations_per_cm": {"about": "Harmonic, and negative where imaginary. The sheet is held still, so the top's lowest, which is taken as the one along the path, can be real. Those under about 100, or 200 for H, are within the noise.", "at_the_landing_from_above": [33, 44, 77], "at_the_top": [110, 178, 289]}, "what_zero_point_energy_would_add_to_the_barrier_eV": 0.02, "rates": {"about": "Passages a second of an atom at the upper landing, by harmonic transition-state theory with no tunnelling: the prefactor times exp(−barrier/kT). The prefactor has only the guest's own vibrations and zero-point energy, with the sheet held still and soft or imaginary modes taken as at least 50 cm⁻¹, so it's rough, by a factor of ten or more. It leaves out getting away on the far side, and the atom's leaving, pairing or etching the sheet by easier ways.", "at_25_C": {"log10_of_the_prefactor_per_s": 11.0, "log10_of_the_rate_per_s": {"r²SCAN+rVV10": -132.0, "HSE06+D3(BJ)": -120.8, "rev-vdW-DF2": -124.2, "RPBE+D3(0)": -134.5}, "spread_in_decades": 13.7}, "at_400_C": {"log10_of_the_prefactor_per_s": 11.0, "log10_of_the_rate_per_s": {"r²SCAN+rVV10": -52.3, "HSE06+D3(BJ)": -47.4, "rev-vdW-DF2": -48.9, "RPBE+D3(0)": -53.4}, "spread_in_decades": 6.1}}, "landing_from_above": {"height_A": 3.63, "nearest_neighbours_A": {"O": [2.57]}, "moment_in_the_guest's_paw_sphere_muB": 0.5, "guest_bader_charge_e": -0.16, "largest_move_of_a_sheet_atom_A": 0.01, "cell_moment_muB": {"r²SCAN+rVV10": 1.0, "HSE06+D3(BJ)": 1.0, "rev-vdW-DF2": 1.0, "RPBE+D3(0)": 1.0}, "gap_between_the_cells_levels_at_Γ_eV": {"r²SCAN+rVV10": 0.52, "HSE06+D3(BJ)": 1.08}}, "landing_from_below": {"height_A": -4.13, "nearest_neighbours_A": {"S": [2.61]}, "moment_in_the_guest's_paw_sphere_muB": 0.41, "guest_bader_charge_e": -0.24, "largest_move_of_a_sheet_atom_A": 0.05, "cell_moment_muB": {"r²SCAN+rVV10": 1.0, "HSE06+D3(BJ)": 1.0, "rev-vdW-DF2": 1.0, "RPBE+D3(0)": 1.0}, "gap_between_the_cells_levels_at_Γ_eV": {"r²SCAN+rVV10": 0.82, "HSE06+D3(BJ)": 1.39}}, "top_of_the_path": {"height_A": -0.46, "nearest_neighbours_A": {"Mo": [2.41, 2.56, 2.61]}, "moment_in_the_guest's_paw_sphere_muB": 0.15, "guest_bader_charge_e": -0.28, "largest_move_of_a_sheet_atom_A": 1.43, "sheet_bonds_opened": ["Mo–S from 2.41 to 4.34 Å", "Mo–S from 2.40 to 4.75 Å"], "sheet_bonds_made": ["Mo–S from 3.91 to 2.55 Å", "Mo–S from 3.94 to 2.51 Å"], "cell_moment_muB": {"r²SCAN+rVV10": 1.0, "HSE06+D3(BJ)": 1.0, "rev-vdW-DF2": 1.0, "RPBE+D3(0)": 1.0}, "largest_opposed_moments_in_the_atoms'_spheres_muB": {"r²SCAN+rVV10": [0.47, -0.48], "HSE06+D3(BJ)": [0.67, -0.7]}, "gap_between_the_cells_levels_at_Γ_eV": {"r²SCAN+rVV10": 0.26, "HSE06+D3(BJ)": 0.72}, "energy_of_deforming_the_sheet_alone_eV": 8.52}, "path": {"about": "From above to below, in r²SCAN+rVV10 on the quicker settings and the coarser mesh. Energies count from the landing from above, and the images' include the smearing's entropy. Images are only roughly relaxed, on springs, and can lie a few per cent over a saddle. Of two humps in a hop that mirror each other only one was climbed.", "steps": [{"minimum_eV": 0.0, "height_A": 3.63, "nearest_neighbours_A": {"O": [2.57]}}, {"hop": "not climbed, as it looked far lower than the highest"}, {"minimum_eV": -0.12, "height_A": 4.08, "nearest_neighbours_A": {"S": [2.59]}}, {"hop": "climbed", "top_eV": 8.31, "images_height_A": [4.08, 4.06, 3.78, 3.3, 2.7, 2.25, 1.94, 1.47, 0.86, 0.34, -0.46, -0.88, -1.5, -2.1, -2.26, -2.71, -3.34, -3.82, -4.1, -4.04, -4.1, -4.05, -4.11], "images_eV": [-0.12, -0.1, -0.02, 0.93, 2.86, 4.23, 6.45, 7.05, 7.5, 8.21, 8.31, 8.22, 8.24, 6.61, 4.94, 3.54, 1.81, 0.1, -0.1, -0.04, 0.09, -0.09, -0.12], "images_cell_moment_muB": [1.0, 1.0, 1.0, 1.0, 1.0, 1.0, 1.0, 1.0, 1.0, 1.0, 1.0, 1.0, 1.0, 1.0, 1.0, 1.0, 1.0, 1.0, 1.0, 1.0, 1.0, 1.0, 1.0], "its_dips_relaxed": [{"minimum_eV": -0.12, "height_A": -4.13, "nearest_neighbours_A": {"S": [2.6]}}]}, {"minimum_eV": -0.12, "height_A": -4.11, "nearest_neighbours_A": {"S": [2.6]}}, {"hop": "not climbed, as it looked far lower than the highest"}, {"minimum_eV": -0.02, "height_A": -4.2, "nearest_neighbours_A": {"S": [2.61]}}, {"hop": "not climbed, as it looked far lower than the highest"}, {"minimum_eV": -0.12, "height_A": -4.13, "nearest_neighbours_A": {"S": [2.61]}}], "crosses_this_far_from_the_axis_A": 2.4, "higher_paths_tops_eV": [8.36, 8.59]}, "structures": {"about": "Cartesian positions in Å, from r²SCAN+rVV10, of the guest and then of 24 of the sheet's atoms about its way.", "cell": [[14.29, 8.25, 0.0], [-14.29, 8.25, 0.0], [0.0, 0.0, 17.0]], "empty": ["Mo 3.16 -1.82 -0.02", "Mo 1.52 0.88 -0.07", "S 3.10 0.01 1.53", "S 3.17 0.01 -1.58", "Mo -1.52 0.88 -0.07", "O 0.00 0.00 1.02", "S 0.00 0.00 -1.73", "S -1.56 2.68 1.53", "S -1.60 2.74 -1.58", "S 1.56 2.68 1.53", "S 1.60 2.74 -1.58", "Mo -1.58 -4.57 0.00", "S 0.00 -5.49 1.57", "S 0.00 -5.51 -1.55", "Mo -3.16 -1.82 -0.02", "S -1.55 -2.69 1.53", "S -1.58 -2.75 -1.58", "Mo 1.58 -4.57 0.00", "Mo 0.00 -1.76 -0.07", "S 1.55 -2.69 1.53", "S 1.58 -2.75 -1.58", "S -4.74 -2.73 1.56", "S -3.10 0.01 1.53", "S -3.17 0.01 -1.58"], "landing_from_above": ["Br -0.01 -0.01 3.60", "Mo 3.16 -1.82 -0.02", "Mo 1.53 0.88 -0.07", "S 3.10 0.01 1.53", "S 3.17 0.01 -1.59", "Mo -1.53 0.88 -0.07", "O 0.00 0.00 1.02", "S 0.00 0.00 -1.72", "S -1.56 2.68 1.53", "S -1.60 2.74 -1.58", "S 1.56 2.68 1.53", "S 1.60 2.74 -1.58", "Mo -1.58 -4.57 0.00", "S 0.00 -5.48 1.57", "S 0.00 -5.50 -1.55", "Mo -3.16 -1.82 -0.02", "S -1.54 -2.69 1.53", "S -1.58 -2.75 -1.59", "Mo 1.58 -4.57 0.00", "Mo 0.00 -1.77 -0.07", "S 1.54 -2.69 1.53", "S 1.58 -2.76 -1.59", "S -4.74 -2.73 1.56", "S -3.10 0.01 1.53", "S -3.17 0.01 -1.58"], "landing_from_below": ["Br -1.60 -2.72 -4.14", "Mo 3.16 -1.82 -0.02", "Mo 1.52 0.88 -0.07", "S 3.10 0.01 1.53", "S 3.18 0.01 -1.58", "Mo -1.52 0.88 -0.07", "O 0.00 0.00 1.02", "S 0.00 0.00 -1.73", "S -1.56 2.68 1.53", "S -1.60 2.74 -1.59", "S 1.56 2.68 1.53", "S 1.60 2.74 -1.59", "Mo -1.58 -4.58 0.00", "S 0.00 -5.49 1.57", "S 0.00 -5.51 -1.55", "Mo -3.17 -1.82 -0.02", "S -1.55 -2.69 1.53", "S -1.58 -2.75 -1.54", "Mo 1.58 -4.57 0.00", "Mo 0.01 -1.75 -0.07", "S 1.55 -2.69 1.53", "S 1.58 -2.75 -1.59", "S -4.74 -2.73 1.56", "S -3.10 0.01 1.53", "S -3.18 0.01 -1.59"], "top_of_the_path": ["Br -0.81 -2.27 -0.54", "Mo 3.51 -2.05 0.01", "Mo 1.54 1.36 -0.13", "S 2.95 -0.06 1.45", "S 3.09 -0.05 -1.54", "Mo -1.48 1.04 -0.15", "O 0.10 0.32 0.94", "S 0.11 0.37 -1.84", "S -1.53 2.75 1.51", "S -1.59 2.89 -1.63", "S 1.54 2.94 1.60", "S 1.63 3.09 -1.69", "Mo -1.82 -4.64 -0.10", "S -0.06 -5.38 1.46", "S -0.03 -5.44 -1.57", "Mo -3.31 -2.01 -0.12", "S -2.10 -3.05 1.75", "S -2.48 -3.28 -2.12", "Mo 1.70 -4.64 -0.03", "Mo 1.24 -1.05 -0.16", "S 1.71 -2.78 1.49", "S 1.94 -2.85 -1.64", "S -4.86 -2.82 1.54", "S -2.98 -0.10 1.41", "S -3.12 -0.04 -1.61"]}, "run_times": ["r²SCAN+rVV10 relaxations of the perfect sheet's unit in VASP, at eight lattice constants (3 atoms): 1,317 s on 8 vCPUs (AMD EPYC).", "r²SCAN+rVV10 relaxation in VASP, with any trials of other spin states, 13 runs (81 to 82 atoms): 361 to 5,580 s each on 32 vCPUs (AMD EPYC, Intel Xeon).", "a search for resting places and paths, by the learned potential PET-MAD-S 1.6 (82 atoms): 1,815 s on 8 vCPUs (AMD EPYC).", "r²SCAN+rVV10 relaxation of one image across its path, in VASP, 65 runs (82 atoms): 1,336 to 12,713 s each on 16 vCPUs (AMD EPYC, Intel Xeon).", "r²SCAN+rVV10 search for a saddle in VASP, with the guest's vibrations and any trials of other spin states there, 5 runs (82 atoms): 4,392 to 9,463 s each on 32 vCPUs (AMD EPYC, Intel Xeon).", "single points in VASP, with any trials of other spin states, by r²SCAN+rVV10, rev-vdW-DF2, RPBE+D3(0), 4 runs (81 to 82 atoms): 2,728 to 19,505 s each on 16 vCPUs (AMD EPYC).", "single points in VASP, with any trials of other spin states, by r²SCAN+rVV10, HSE06+D3(BJ), 4 runs (81 to 82 atoms): 3,277 to 19,887 s each on 32 vCPUs (AMD EPYC, Intel Xeon).", "single points in VASP, with any trials of other spin states, by r²SCAN+rVV10 (81 atoms): 6,978 s on 16 vCPUs (Intel Xeon).", "the guest's vibrations by finite differences, in r²SCAN+rVV10, in VASP (82 atoms): 2,886 s on 16 vCPUs (AMD EPYC).", "single points in VASP, with any trials of other spin states, by r²SCAN+rVV10, rev-vdW-DF2, RPBE+D3(0), 2 runs (1 to 2 atoms): 241 to 790 s each on 8 vCPUs (AMD EPYC, Intel Xeon).", "single points in VASP, with any trials of other spin states, by r²SCAN+rVV10, HSE06+D3(BJ), 2 runs (1 to 2 atoms): 158 to 565 s each on 8 vCPUs (AMD EPYC, Intel Xeon).", "single points in VASP, with any trials of other spin states, by r²SCAN+rVV10 (1 atoms): 458 s on 8 vCPUs (AMD EPYC).", "r²SCAN+rVV10 relaxation in VASP, with any trials of other spin states (2 atoms): 178 s on 8 vCPUs (AMD EPYC)."]}